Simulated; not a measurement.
{"formula": "Sn3SbF9", "space_group": "Pbcm", "property": "point defect", "of": {"defect": "Sn vacancy", "site": ["Sn", "4c", 0.056, 0.25, 0]}, "method": {"name": "r²SCAN supercell at one k-point, searched from several starting structures in PBEsol, corrected for its size, and set against HSE06's band edges", "program": "VASP 6.6.1, with our DFT code for the band edges and the permittivity, and pydefect 0.10.1 for the correction", "known_error": "This sort of defect wasn't checked systematically, but donors' levels deeper than 0.1 eV were 0.4 eV from measured ones on average, and anion vacancies' 0.6 eV; formation energies were 0.5 eV off for Schottky and Frenkel pairs, nearly all in halides, and a like calculation of neutral oxygen vacancies was 0.8 eV off."}, "notes": ["The band edges are HSE06's, by our DFT code, 4.5 eV apart. Aligned by the mean electrostatic potential, HSE06's valence-band top lies 0.34 eV below r²SCAN's, and its conduction-band bottom 0.31 eV above r²SCAN's, whose gap is 3.87 eV with the supercell's settings. These values leave out spin–orbit coupling, which narrows the ground state's gap by 0.02 eV. Unless it is said below, a deep level stays put while those edges move, so its depth changes by that edge's shift.", "Only the nearest neighbours are listed, so longer bonds may be left out.", "The remaining notes are on the crystal's structure and ground state.", "The gap of a halide in r²SCAN is typically 25 to 35% too narrow, by our tests."], "caution": "Some of these results are doubtful; see the notes after them.", "structure": {"cell": {"a": 4.699, "b": 9.237, "c": 20.9}, "sites": [["Sn", "4c", 0.056, 0.25, 0], ["Sn", "8e", 0.4845, 0.5138, 0.1206], ["Sb", "4d", 0.0644, 0.7465, 0.25], ["F", "4d", 0.173, 0.4184, 0.25], ["F", "8e", 0.1979, 0.0432, 0.0519], ["F", "8e", 0.2154, 0.172, 0.1854], ["F", "8e", 0.2276, 0.6305, 0.6597], ["F", "8e", 0.3847, 0.1781, 0.5605]], "relaxed_in": "r²SCAN", "starting_structure": "a calculated one from the Materials Project"}, "values": {"stable_charges": null, "transition_levels": null, "formation_energy_with_fermi_level_at_valence_band_top_eV": null, "formation_energy_with_fermi_level_in_mid_gap_eV": null}, "ground_state": {"method": "r²SCAN", "program": "our DFT code", "energy_above_hull_meV_per_atom": 2, "magnetic_order": "none"}, "notes_on_the_results": {"notes": ["Charges from +2 to −4 were calculated, in a supercell of 104 atoms whose images lie 9.4 Å apart. There, at one mean-value k-point, away from Γ, VASP relaxed 34 defect structures with PBEsol, and then, with r²SCAN, the best at each charge that the defect held. A relaxation stops, often at its first step in the second functional, once it is predicted to gain under 4 meV more in the first or 8 meV in the second, and that gain is counted. One that runs out of steps may have up to 50 meV left. The size correction (after Kumagai and Oba) uses a static permittivity of 8 to 24 by axis. Of two sites it is on the one that is lowest at a charge of −2, by 0.11 eV in PBEsol. Its other charges were started only there, and on another site its levels may differ.", "The defect's levels aren't settled, since at a charge of 0 a run didn't finish or didn't settle, and at a charge of +2 and −4 the whole cell rearranged. Started from the same rearrangement, the perfect supercell gains nothing that matters in PBEsol, so the rearrangement is the defect's own, and reaches too far for this cell.", "The study goes on without counting those runs of the defect, so none of the numbers below is settled. That leaves no calculated state at a charge of −4, though one there may be stable. It may lie far lower, so any formation energy below may be far too high, and any charge beyond those that were calculated is a guess. As the Fermi level rises through the gap, the defect's charge goes from +2 to 0, then −2. (+2/0) lies 0.91 eV above the valence-band top and 3.61 eV below the conduction-band bottom. It takes more than one electron at once (negative U), and there the charge +1 lies 0.11 eV higher. (0/−2) lies 1.97 eV above the valence-band top and 2.55 eV below the conduction-band bottom. It takes more than one electron at once (negative U), and there the charge −1 lies 0.78 eV higher.", "At a charge of −2, its 4 nearest F (at first 2.10 to 2.30 Å away) move about 0.4 Å outwards, and 4 atoms have between them formed 2 F–Sn bonds of 2.49 Å. At a charge of 0, one F atom nearby moves 1.7 Å away from the site, and then has 1 Sn at 1.97 Å, while 2 other F atoms move 0.9 to 1.7 Å away from the site, and 7 atoms have between them formed 4 F–Sn bonds of 1.97 to 2.38 Å. At a charge of +2, one F atom nearby moves 2.0 Å away from the site, and then has 2 Sn at 1.99 to 2.32 Å, while 3 other F atoms move 1.2 to 1.8 Å away from the site, and 9 atoms have between them formed 5 F–Sn bonds of 1.92 to 2.46 Å.", "Formation energy, not settled: 0.84 eV with the Fermi level in mid-gap (−0.40 eV at the valence-band top and −3.68 eV at the conduction-band bottom), under the conditions of growth that favour the defect most, with a chemical potential, counted from the element at 0 K, of −0.59 eV for Sn, in equilibrium with elemental Sb, solid Sn₃F₈ from the Materials Project and solid SnSbF₅ (structure by analogy). Where the energy is below zero, the defect would form until it had moved the Fermi level. These energies put the crystal 2 meV per atom above its competing phases of other formulas, which is within the functional's error, so it is taken as level with them, which narrows the chemical potentials' range or fixes them.", "At a charge of +2 the defect can capture an electron from the conduction-band bottom, which frees 3.50 eV. Its luminescence isn't settled, since its levels aren't, so these numbers are only for information. The atoms then move, by 12.1 amu^½ Å in mass-weighted distance, and give 2.31 eV to phonons, so the emission peaks at 1.19 eV. Of that relaxation, 0.21 eV is the correction for the cell's size, mostly for the ions' polarisation beyond it. The motion and its forces are only those within the cell. By the forces that set off that motion, the phonons' mean energy is 40 meV, and so the Huang–Rhys factor is 58. That makes the band 0.72 eV wide at half its height in the cold, and 0.89 eV at 300 K. The two states' parabolas cross 0.15 eV up, which is the classical barrier to capture without light. Any error in HSE06's gap passes into these energies. This capture is at the level (+2/+1), 1.02 eV above the valence-band top and 3.50 eV below the conduction-band bottom. That isn't among the levels above, since the state at a charge of +1 misses being stable by 0.11 eV where it comes nearest. In that state, with one unpaired electron and 55% of the atoms' spin on one Sn, one F atom nearby moves 1.8 Å away from the site, and then has 2 Sn at 1.98 to 2.38 Å, while 2 other F atoms move 1.0 to 1.7 Å away from the site, and 7 atoms have between them formed 4 F–Sn bonds of 1.97 to 2.39 Å.", "At a charge of +2, 0 and −4 at least one starting structure didn't settle, or rearranged the whole cell, and is left out. At the higher charges, the vacancy's holes can bond the anions around it in many ways. So further starting structures brought those anions together, or moved one towards the empty site. The most promising new structures, if any, were also relaxed in r²SCAN, and count where it finds them clearly lower. A still lower one isn't ruled out.", "These further numbers aren't settled. States at a charge of +2 and −4 aren't counted, since the whole cell rearranged. If they are counted, then by r²SCAN's own states, at +2, +1, 0, −1, −2 and −4, (+2/0) lies 1.35 eV above the valence-band top, and (−2/−4) lies 1.19 eV below the conduction-band bottom."]}, "run_times": {"this_property": ["Our DFT code, r²SCAN single point (52 atoms, 12 k-points): 27 s on 4 vCPUs (AMD EPYC).", "Our DFT code, r²SCAN single point (52 atoms, 40 k-points): 27 s on 16 vCPUs (AMD EPYC).", "Our DFT code, HSE06 single point (52 atoms, 8 k-points): 2.8 min on 32 vCPUs (AMD EPYC).", "Our DFT code, r²SCAN single point with band energies (52 atoms, 24 k-points, bands at 4 k-points): 25 s on 16 vCPUs (AMD EPYC).", "Our DFT code, r²SCAN DFPT Γ-point phonons, permittivity and Born charges with their ground state (52 atoms, 12 k-points, further k-points of its own for the field's response): 5.7 min on 16 vCPUs (AMD EPYC).", "pydefect, finite-size charge corrections, 39 runs: 2 to 4 s each on 4 vCPUs, summing to 1.8 min.", "Its runs, timed or not, include those on the perfect crystal, and any on an element, but not those behind its hull of competing phases."]}}